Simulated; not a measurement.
{"formula": "LaTaNbGe2", "space_group": "I-4m2", "property": "electric field gradients and quadrupole couplings", "method": {"name": "r²SCAN", "program": "dft", "known_error": "In our tests on 74 crystals, 83 quadrupole couplings of various elements lay typically 10% from the measured ones, and within 25% four times in five, though small ones can be far off."}, "notes": ["The gradients are for atoms at rest. Vzz is the tensor's principal value of largest size. A coupling is the size of eQVzz/h, for the isotope's tabulated quadrupole moment Q (Stone, IAEA, INDC(NDS)-0833, 2021).", "Spin–orbit coupling is left out, which can move the gradients at and beside Ta. In our tests it moved some heavy elements' by next to nothing, and Bi's in Bi₂Se₃ by over half."], "caution": "Some of these results are doubtful; see the notes after them.", "structure": {"cell": {"a": 4.126, "c": 12.22}, "sites": [["La", "2a", 0, 0, 0], ["Ta", "2c", 0, 0.5, 0.25], ["Nb", "2d", 0, 0.5, 0.75], ["Ge", "4e", 0, 0, 0.3922]], "relaxed_in": "r²SCAN", "starting_structure": "a calculated one from the Alexandria database"}, "values": {"sites": {"La": {"Vzz_1e21_V_per_m2": -9.69, "asymmetry": 0.0, "isotope": "139La", "quadrupole_coupling_size_MHz": 48.3, "highest_NQR_line_MHz": 10.3}, "Ta": {"Vzz_1e21_V_per_m2": 9.75, "asymmetry": 0.0, "isotope": "181Ta", "quadrupole_coupling_size_MHz": 747, "highest_NQR_line_MHz": 160}, "Nb": {"Vzz_1e21_V_per_m2": 3.56, "asymmetry": 0.0, "Vzz_axis": "along c", "isotope": "93Nb", "quadrupole_coupling_size_MHz": 27.6, "highest_NQR_line_MHz": 4.59}, "Ge": {"Vzz_1e21_V_per_m2": 9.13, "asymmetry": 0.04, "isotope": "73Ge", "quadrupole_coupling_size_MHz": 43.3, "highest_NQR_line_MHz": 7.21}}}, "ground_state": {"method": "r²SCAN", "program": "dft", "energy_above_hull_meV_per_atom": 24, "magnetic_order": "none"}, "notes_on_the_results": {"notes": ["By Löwdin's projections, Nb's d orbitals hold 4.36 electrons, and dxy + dx²−y² − (dxz + dyz)/2 − dz² is +0.15, with z along the axis of Vzz. These counts move charge from anions to cations, so they compare only between sites with like neighbours, and to about 0.03 electron. A positive imbalance makes Vzz more positive, but uneven p orbitals, which aren't counted, often outweigh it.", "At La, Ta and Ge, a coarser mesh of k-points may change the gradient by up to a quarter, or by 0.04 × 10²¹ V/m² where it is small."]}, "run_times": {"this_property": ["r²SCAN single point with electric field gradients, 2 runs (5 atoms): 25 s (1,944 k-points) and 51 s (4,000 k-points) on 4 vCPUs (AMD EPYC).", "r²SCAN single point (5 atoms, 864 k-points): 19 s on 4 vCPUs (AMD EPYC).", "Together these used 6.3 vCPU-minutes."]}}